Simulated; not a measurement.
{"formula": "YbFe4Ge2", "space_group": "P4_2/mnm", "property": "orbital make-up of the electronic states", "method": {"name": "r²SCAN, with Löwdin's projections of the states", "program": "our DFT code", "known_error": "In our tests on 61 crystals, our DFT code and VASP agreed within 0.05 eV on a centre and 1 point on a share nine times in ten, but another choice of orbitals often changes a share by 10 to 60% of itself, and typically moves a centre by 0.1 eV, or by 0.3 for an early metal's d and 0.7 for a metal's p."}, "notes": ["Our DFT code projects the states on free atoms' orbitals, made orthogonal by Löwdin's method, and our own script averages over energy, so counts and shares are approximate.", "A shell's centre is the mean energy of the middle 80% of its filled states, over all its element's atoms, and its marks are the means around their 10% and 90% points. Its count includes its share of the bonds, so a formally empty shell has one too.", "Energies are from the Fermi level, and states are counted down to −12 eV, or −17 for Yb 5d, Ge 4s and Ge 4p. A shell may have gaps between its marks, so its centre is a mean and needn't be a level. Weight in a distant band can pull a mark far out, and the centre too.", "Densities of states are of both spins, and are converged to about 5%, except beside narrow peaks and in dips. Those at the Fermi level are averaged over about 0.1 eV, so beside a steep edge they take in its tail.", "The rest of the states lies in shells that aren't named, such as most elements' outer s, or in no orbital, as between the atoms. Most metals' empty p shells aren't projected on, so their neighbours' counts and shares take in part of that weight.", "The d shell of Yb is wide enough to take in part of the neighbours' states, so its weight in the filled states and at the Fermi level can be too high.", "These states are calculated without spin–orbit coupling, which would split Yb 4f.", "The remaining notes are on the crystal's structure and ground state.", "A real form can lie above another if it is made at high pressure or temperature. DFT can also misrank two forms, as r²SCAN puts rutile above anatase, and hcp Co above bcc.", "r²SCAN binds trivalent Yb too weakly, by about 0.6 eV for each Yb atom beyond its usual error, and divalent YbCl₂ by 0.4, in our tests against measurement. It also puts Yb's filled 4f levels too high, which narrows the gap of a compound of divalent Yb or closes it. r²SCAN puts the magnetic metals Cr, Fe and Co too low in energy beside many of their compounds, so one that has been made can seem unstable, most of all where that element is among its competing phases.", "r²SCAN can give a metal moments that are too large, or that the real one lacks, and can choose the wrong order."], "caution": "The crystal's structure or ground state is in some doubt; see the notes after the results.", "structure": {"cell": {"a": 7.865, "c": 3.43}, "sites": [["Yb", "2a", 0, 0, 0], ["Fe", "8i", 0.1533, 0.5719, 0], ["Ge", "4f", 0.2841, 0.2841, 0]], "relaxed_in": "r²SCAN", "starting_structure": "a measured one from the Crystallography Open Database"}, "values": {"filled_shells": {"Yb 5d": {"electrons_per_atom": 2.3, "centre_eV": -3.42, "lower_mark_eV": -9.7, "upper_mark_eV": -0.5}, "Yb 4f": {"electrons_per_atom": 13.6, "centre_eV": -0.39, "lower_mark_eV": -0.6, "upper_mark_eV": -0.2}, "Fe 3d": {"electrons_per_atom": 6.7, "centre_eV": -2.75, "lower_mark_eV": -4.6, "upper_mark_eV": -0.8}, "Ge 4s": {"electrons_per_atom": 1.4, "centre_eV": -9.36, "lower_mark_eV": -10.6, "upper_mark_eV": -4.6}, "Ge 4p": {"electrons_per_atom": 3.2, "centre_eV": -3.48, "lower_mark_eV": -5.7, "upper_mark_eV": -1.0}}, "states_at_the_fermi_level_per_eV_per_atom": 0.7, "mean_states_per_eV_per_atom_in_ranges_from_the_fermi_level": {"−1.5 to 0 eV": 2.09, "−0.3 to 0 eV": 2.18, "0 to 0.3 eV": 0.58, "0 to 1.5 eV": 0.69}, "shares_at_the_fermi_level_percent": {"Fe 3d": 45, "Yb 4f": 31, "Ge 4p": 11, "Yb 5d": 8, "Ge 4s": 1, "the rest": 5}, "states_at_the_fermi_level_per_eV_per_atom_of_its_element": {"Yb 5d": 0.38, "Yb 4f": 1.52, "Fe 3d": 0.55, "Ge 4s": 0.024, "Ge 4p": 0.27}}, "ground_state": {"method": "r²SCAN", "program": "our DFT code", "energy_above_hull_meV_per_atom": 75, "magnetic_order": "ferromagnetic"}, "notes_on_the_results": {"notes": ["Within 1.5 eV of the Fermi level the density of states, per eV and atom and averaged over about 0.1 eV, is highest (6.14) at −0.40 eV. It stays above half of that from −0.58 to −0.23 eV. Within 1.5 eV of the Fermi level it is lowest (0.56) at +0.20 eV.", "The remaining notes are on the crystal's structure and ground state.", "The crystal's relaxation moved far from the starting structure.", "Its cell's c ends 12% shorter than in the measured structure from which it began, which is beyond the usual error.", "Another structure of this formula, one built by analogy with a form of ErFe₄Ge₂, in space group Pnnm, lies 24 meV per atom below the crystal.", "Spin–orbit coupling takes the ground state's density of states at the Fermi level from 0.70 to 1.07 per eV per atom. So large a change may come from a sharp peak, and is then unreliable."]}, "run_times": {"this_property": ["Our DFT code, r²SCAN single point with density of states (14 atoms, 250 k-points, 1,539-point k-mesh for the density of states, spin-polarised): 2.2 min on 16 vCPUs (AMD EPYC)."]}}